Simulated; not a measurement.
{"formula": "Hg2ZnSe3", "space_group": "Cc", "property": "dielectric response", "method": {"name": "r²SCAN perturbation theory for the field, and r²SCAN+rVV10 finite displacements for the vibrations, at 0 K", "program": "dft", "known_error": "In our tests against measurements, in r²SCAN, electronic permittivities were typically 5% off (81 crystals)."}, "notes": ["HSE06, or a U, can also open a gap in a crystal that is really a metal, and an insulator's response then doesn't apply to it.", "The remaining notes are on the crystal's structure and ground state.", "The ground state's two gaps alone don't show whether spin–orbit coupling has inverted the bands."], "caution": "The crystal's structure or ground state is in some doubt; see the notes after the results.", "values": {"static_permittivity": null, "electronic_permittivity": null, "ionic_permittivity": null, "refractive_index": null, "principal_refractive_indices": null, "birefringence": null, "reflectance_below_the_gap": null, "electronic_polarisability_Å3_per_formula_unit": null, "static_permittivity_tensor": null, "electronic_permittivity_tensor": null, "born_charges_e": null, "infrared_active_frequencies_cm-1": null, "permittivity_that_each_adds": null, "other_optical_frequencies_cm-1": null, "highest_polar_longitudinal_frequency_cm-1": null}, "structure": {"cell": {"a": 7.29, "b": 12.711, "c": 7.276, "beta": 109.05}, "sites": [["Hg", "4a", 0, 0.0847, 0], ["Hg", "4a", 0.0058, 0.2569, 0.5009], ["Zn", "4a", 0.0007, 0.4203, -0.0008], ["Se", "4a", 0.1147, 0.4287, 0.3566], ["Se", "4a", 0.1213, 0.2623, 0.8863], ["Se", "4a", 0.1468, 0.0852, 0.3861]], "relaxed_in": "r²SCAN+rVV10", "starting_structure": "a calculated one from the Alexandria database"}, "ground_state": {"method": "r²SCAN+rVV10", "program": "dft", "energy_above_hull_meV_per_atom": 23, "magnetic_order": "none"}, "notes_on_the_results": {"notes": ["No permittivity is given. In r²SCAN+rVV10 the crystal has no gap, so it screens a steady field completely.", "The crystal has no gap in r²SCAN+rVV10, and a separate run found one of 0.57 eV in HSE06. Band gap in HSE06, with spin–orbit coupling: 0.46 eV, against 0.57 eV without it.", "The remaining notes are on the crystal's structure and ground state.", "The ground state's bands, in r²SCAN+rVV10, touch or overlap only slightly, and that functional can close a real gap."]}}